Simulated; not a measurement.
{"formula": "NdZnAsO", "space_group": "P4/nmm", "property": "Seebeck coefficient against doping and temperature", "of": {"carriers": "holes"}, "method": {"name": "Boltzmann equation at a constant relaxation time, on r²SCAN's bands with spin–orbit coupling", "program": "VASP 6.6.1 and BoltzTraP2 26.3.1", "known_error": "In our only tests with gaps over 1 eV in r²SCAN, on three oxides and TiCoSb, whose gaps reach 2.2 eV, it fell short of all 14 measured coefficients, typically by a third."}, "notes": ["The bands are VASP's, with its own PAW files, since our DFT code can't give spin–orbit coupling with the PAW files that we made to hold 4f in the core. So their gap without the coupling can differ from the ground state's.", "BoltzTraP2 interpolated the bands from 241 k-points that symmetry leaves distinct, and misses further points near the edges by about 1 meV.", "Each mass is that of one parabolic band with as many holes and the same conductivity or Seebeck coefficient.", "The values without an axis are for grains of all orientations side by side.", "While one sign of carrier conducts, the coefficient depends on how the relaxation time changes with energy, and not on its length. The second set of values has scattering in proportion to the density of states, which in doped crystals missed measurements by more, nearly always falling short, and sometimes had the wrong sign.", "Doping only moves the Fermi level in the static crystal's bands, which is crude at 10²¹ per cm³. Phonon drag and polarons are left out, and whether the crystal can be so doped or so heated isn't calculated.", "The remaining notes are on the crystal's structure and ground state.", "Nd is calculated as trivalent, with its 4f electrons held in the core, so their moment and levels are left out. Its PAW file is pslibrary's, regenerated with an added f projector that was set by agreement with VASP.", "The gap in r²SCAN is typically 20 to 30% too narrow, by our tests."], "caution": "Some of these results are doubtful; see the notes after them.", "values": {"net_doping_per_cm3": [1e+18, 1e+19, 1e+20, 1e+21], "seebeck_coefficient_microvolt_per_K": {"300 K": [470, 284, 148, 47], "600 K": [615, 419, 237, 86], "900 K": [665, 482, 290, 116]}, "seebeck_coefficient_with_scattering_by_density_of_states_microvolt_per_K": {"300 K": [359, 173, 61, 32], "600 K": [498, 304, 143, 62], "900 K": [513, 388, 208, 87]}, "seebeck_coefficient_by_axis_microvolt_per_K": {"a": {"300 K": [470, 284, 149, 49], "600 K": [617, 421, 239, 88], "900 K": [668, 485, 292, 118]}, "c": {"300 K": [464, 276, 133, 13], "600 K": [585, 389, 204, 33], "900 K": [616, 437, 243, 63]}}, "conductivity_over_relaxation_time_1e18_per_ohm_m_s": {"300 K": [0.054, 0.52, 4.7, 42], "600 K": [0.047, 0.47, 4.5, 41], "900 K": [0.044, 0.44, 4.3, 40]}, "conductivity_over_relaxation_time_by_axis_1e18_per_ohm_m_s": {"a": {"300 K": [0.075, 0.73, 6.6, 60], "600 K": [0.066, 0.66, 6.4, 59], "900 K": [0.063, 0.62, 6.1, 57]}, "c": {"300 K": [0.011, 0.11, 0.95, 5.2], "600 K": [0.0086, 0.086, 0.79, 4.5], "900 K": [0.0069, 0.067, 0.63, 3.9]}}, "undoped_seebeck_coefficient_microvolt_per_K": {"600 K": -318, "900 K": -202}, "undoped_seebeck_coefficient_with_scattering_by_density_of_states_microvolt_per_K": {"600 K": -794, "900 K": -546}, "undoped_seebeck_coefficient_by_axis_microvolt_per_K": {"a": {"600 K": -309, "900 K": -194}, "c": {"600 K": -434, "900 K": -311}}, "undoped_conductivity_over_relaxation_time_1e18_per_ohm_m_s": {"600 K": 0.00013, "900 K": 0.0087}, "undoped_conductivity_over_relaxation_time_by_axis_1e18_per_ohm_m_s": {"a": {"600 K": 0.00019, "900 K": 0.012}, "c": {"600 K": 3e-05, "900 K": 0.0017}}, "undoped_carriers_of_each_sign_per_cm3": {"600 K": 930000000000000.0, "900 K": 6.7e+16}, "fermi_level_below_the_valence_band_top_eV": {"300 K": [-0.07, 0.0, 0.08, 0.27], "600 K": [-0.21, -0.09, 0.04, 0.26], "900 K": [-0.39, -0.21, -0.02, 0.25]}, "conductivity_mass_in_electron_masses": {"300 K": [0.52, 0.54, 0.6, 0.67], "600 K": [0.6, 0.61, 0.62, 0.69], "900 K": [0.64, 0.65, 0.66, 0.71]}, "seebeck_mass_in_electron_masses": {"300 K": [0.83, 0.89, 1.3, 1.6], "600 K": [1.3, 1.3, 1.4, 1.5], "900 K": [1.4, 1.4, 1.4, 1.4]}, "highest_power_factor_over_relaxation_time_1e10_W_per_m_K2_s": {"300 K": 12, "600 K": 35, "900 K": 57}, "doping_at_that_power_factor_per_cm3": {"300 K": 3e+20, "600 K": 5e+20, "900 K": 6e+20}, "seebeck_coefficient_at_that_power_factor_microvolt_per_K": {"300 K": 97, "600 K": 132, "900 K": 151}, "with_a_coefficient_of_at_least_100_microvolt_per_K": {"highest_power_factor_over_relaxation_time_1e10_W_per_m_K2_s": {"300 K": 12}, "doping_at_that_power_factor_per_cm3": {"300 K": 3e+20}, "seebeck_coefficient_at_that_power_factor_microvolt_per_K": {"300 K": 100}}, "gap_of_these_bands_eV": 1.07}, "structure": {"origin_choice": 2, "cell": {"a": 4.038, "c": 9.046}, "sites": [["Nd", "2c", 0.25, 0.25, 0.3693], ["Zn", "2a", 0.75, 0.25, 0], ["As", "2c", 0.25, 0.25, 0.8274], ["O", "2b", 0.75, 0.25, 0.5]], "relaxed_in": "r²SCAN", "starting_structure": "a calculated one from the Materials Project"}, "ground_state": {"method": "r²SCAN", "program": "our DFT code", "energy_above_hull_meV_per_atom": 0, "magnetic_order_without_4f_moments": "none"}, "notes_on_the_results": {"notes": ["The undoped crystal's own electrons and holes change the coefficient by 10 μV/K or more up to 10¹⁸ per cm³ at 900 K, and the second set's often at heavier doping and lower temperature too. Those values hang on the gap, and on giving electrons and holes the same relaxation time. r²SCAN usually makes a gap too narrow. In our DFT code and without spin–orbit coupling, HSE06 gives these bands a gap of 1.61 eV.", "The bands have a gap of 1.07 eV, against a gap of 1.18 eV without spin–orbit coupling. The 4f electrons of Nd are held in the core. That leaves out their moments, which would scatter the carriers, and their levels, which may lie in the gap and trap them.", "Within 0.3 eV of their top, the valence bands have maxima at Γ (one valley) and at Γ (one valley, 0.16 eV lower).", "The undoped values hang on the gap, and the coefficient above all on the assumption that electrons and holes have the same relaxation time. At 600 and 900 K they hold only for a perfect crystal, since a real one's defects can outnumber so few carriers. At 600 K the coefficient can be tens of μV/K off, since the sums count no state over 18 kT from the Fermi level. At 300 K the gap is too wide for the sums to give them.", "The highest power factor is sought among the dopings of 10¹⁷ to 10²¹ per cm³ that give the coefficient the carriers' own sign, and leave the Fermi level within 0.5 eV of the gap. At 300 K its coefficient is under 100 μV/K in size, so the carriers' own conduction of heat would leave a poor thermoelectric."]}, "run_times": {"this_property": ["VASP, r²SCAN single point, 2 runs (8 atoms): 49 s (32 k-points, light settings) and 64 s (128 k-points) on 4 vCPUs (AMD EPYC).", "VASP, r²SCAN single point with band energies (8 atoms, 64 k-points, bands at 66 k-points): 2.4 min on 4 vCPUs (AMD EPYC).", "VASP, r²SCAN+SOC single point with band energies, 4 runs (8 atoms, 64 k-points): from 5.8 min (bands at 12 k-points) to 17 min (bands at 124 k-points) on 16 vCPUs (AMD EPYC), summing to 39 min.", "BoltzTraP2, band interpolation and Boltzmann transport (8 atoms, 7 bands, 241 irreducible k-points): 6 s on 4 vCPUs (AMD EPYC).", "BoltzTraP2, band interpolation and search for valleys (8 atoms, 7 bands, 241 irreducible k-points): 10 s on 4 vCPUs (Intel Xeon).", "Together these used 11 vCPU-hours."]}}